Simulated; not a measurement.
{"series": "Core levels of the products of the adsorption of compounds of Ga on Si(100)-(2×1), with one Cl on each dimer atom", "what_changes": "the ligands", "about": "These values are gathered from the members' own records, and the series may have further members that aren't given here. A pair of members is compared in the methods that have both. The methods disagree on it if two put it in opposite orders, each by more than any stated margin, and it's otherwise too close to tell if one is within that margin. Signs are counted likewise. A percentage is null where the mean size is within the margin. Agreement between methods doesn't show that they're right.", "quantities": [{"quantity": "Ga 2p3/2 binding energy from the clean face's vacuum level, in eV", "methods_and_checks": ["Plane-wave PAW DFT in VASP 6.6.1, as the difference of total energies with and without a core hole, corrected on a surface for the hole's periodic images. Each functional takes the same structure, which r²SCAN+rVV10 in our DFT code relaxed, mostly from a learned potential's proposal. Each element's binding energies are tied to one measured line, so the functionals' agreement on their size shows little, and it's their changes between members that test them. The runs have a frozen core, and on our test molecules r²SCAN's 2p shifts of Al, Si, P and S were on average 6 to 7% larger than all-electron PySCF's, by up to 0.6 eV, and some metals' were off by as large a share or more. A small shift whose initial- and final-state parts nearly cancel can be off by a larger one. A member with unlike atoms of an element gives the sort that its note names. Unless the quantity names an element, that atom can be of another element from one member to the next, as the one that binds comes first. Outside metals each face has its own zero, its vacuum level, so a change of binding energy between faces includes that of their potentials, and spectra wouldn't show it as it stands. Members can differ in their site and coverage, and their own records have the known errors."], "members": [{"member": "GaMe3", "note": "2p3/2 of Ga in C2H6Ga, bonded to 2 C, and to Cl of the surface; its sort is unchecked against measurements", "r²SCAN": 1123.19, "HSE06": 1123.25, "PBEsol": 1123.01}, {"member": "GaEt3", "note": "2p3/2 of Ga in C4H10Ga, bonded to 2 C, and to Cl of the surface; its sort is unchecked against measurements", "r²SCAN": 1122.62, "HSE06": 1122.68, "PBEsol": 1122.44}], "agreement": {"margin": 0.1, "all methods": {"on_each_member's_sign": {"agree": 2, "disagree": 0}, "on_each_pair's_order": {"agree": 1, "disagree": 0}}, "HSE06 against r²SCAN": {"on_each_member's_sign": {"agree": 2, "disagree": 0}, "on_each_pair's_order": {"agree": 1, "disagree": 0}, "mean_difference": 0.06, "mean_absolute_difference_as_percent_of_the_mean_size": 0.0, "mean_absolute_difference_in_changes_between_members_as_percent_of_their_mean_size": 0.0}, "PBEsol against r²SCAN": {"on_each_member's_sign": {"agree": 2, "disagree": 0}, "on_each_pair's_order": {"agree": 1, "disagree": 0}, "mean_difference": -0.18, "mean_absolute_difference_as_percent_of_the_mean_size": 0.0, "mean_absolute_difference_in_changes_between_members_as_percent_of_their_mean_size": 0.0}}}, {"quantity": "shift of the named atom's line from the free molecule's, in eV", "methods_and_checks": ["Plane-wave PAW DFT in VASP 6.6.1, as the difference of total energies with and without a core hole, corrected on a surface for the hole's periodic images. Each functional takes the same structure, which r²SCAN+rVV10 in our DFT code relaxed, mostly from a learned potential's proposal. Each element's binding energies are tied to one measured line, so the functionals' agreement on their size shows little, and it's their changes between members that test them. The runs have a frozen core, and on our test molecules r²SCAN's 2p shifts of Al, Si, P and S were on average 6 to 7% larger than all-electron PySCF's, by up to 0.6 eV, and some metals' were off by as large a share or more. A small shift whose initial- and final-state parts nearly cancel can be off by a larger one. A member with unlike atoms of an element gives the sort that its note names. Unless the quantity names an element, that atom can be of another element from one member to the next, as the one that binds comes first. Outside metals each face has its own zero, its vacuum level, so a change of binding energy between faces includes that of their potentials, and spectra wouldn't show it as it stands. Members can differ in their site and coverage, and their own records have the known errors."], "members": [{"member": "GaMe3", "note": "2p3/2 of Ga in C2H6Ga, bonded to 2 C, and to Cl of the surface; counted from free GaMe3's Ga bonded to 3 C; its sort is unchecked against measurements", "r²SCAN": 0.04, "HSE06": 0.09, "PBEsol": -0.07}, {"member": "GaEt3", "note": "2p3/2 of Ga in C4H10Ga, bonded to 2 C, and to Cl of the surface; counted from free GaEt3's Ga bonded to 3 C; its sort is unchecked against measurements", "r²SCAN": -0.14, "HSE06": -0.09, "PBEsol": -0.22}], "agreement": {"margin": 0.1, "all methods": {"on_each_member's_sign": {"agree": 0, "disagree": 0, "too_close_to_tell": 2}, "on_each_pair's_order": {"agree": 1, "disagree": 0}}, "HSE06 against r²SCAN": {"on_each_member's_sign": {"agree": 0, "disagree": 0, "too_close_to_tell": 2}, "on_each_pair's_order": {"agree": 1, "disagree": 0}, "mean_difference": 0.05, "mean_absolute_difference_as_percent_of_the_mean_size": null, "mean_absolute_difference_in_changes_between_members_as_percent_of_their_mean_size": 0.0}, "PBEsol against r²SCAN": {"on_each_member's_sign": {"agree": 1, "disagree": 0, "too_close_to_tell": 1}, "on_each_pair's_order": {"agree": 1, "disagree": 0}, "mean_difference": -0.095, "mean_absolute_difference_as_percent_of_the_mean_size": null, "mean_absolute_difference_in_changes_between_members_as_percent_of_their_mean_size": 16.7}}}, {"quantity": "C 1s binding energy from the clean face's vacuum level, in eV", "methods_and_checks": ["Plane-wave PAW DFT in VASP 6.6.1, as the difference of total energies with and without a core hole, corrected on a surface for the hole's periodic images. Each functional takes the same structure, which r²SCAN+rVV10 in our DFT code relaxed, mostly from a learned potential's proposal. Each element's binding energies are tied to one measured line, so the functionals' agreement on their size shows little, and it's their changes between members that test them. The runs have a frozen core, and on our test molecules r²SCAN's 2p shifts of Al, Si, P and S were on average 6 to 7% larger than all-electron PySCF's, by up to 0.6 eV, and some metals' were off by as large a share or more. A small shift whose initial- and final-state parts nearly cancel can be off by a larger one. A member with unlike atoms of an element gives the sort that its note names. Unless the quantity names an element, that atom can be of another element from one member to the next, as the one that binds comes first. Outside metals each face has its own zero, its vacuum level, so a change of binding energy between faces includes that of their potentials, and spectra wouldn't show it as it stands. Members can differ in their site and coverage, and their own records have the known errors."], "members": [{"member": "GaMe3", "note": "1s of C in CH3, bonded to 3 H, and to Si of the surface; its sort is unchecked against measurements", "r²SCAN": 289.32, "HSE06": 289.38, "PBEsol": 289.28}, {"member": "GaEt3", "note": "1s of C in C2H5, bonded to 2 H and C, and to Si of the surface; its sort is unchecked against measurements", "r²SCAN": 289.18, "HSE06": 289.24, "PBEsol": 289.21}], "agreement": {"margin": 0.1, "all methods": {"on_each_member's_sign": {"agree": 2, "disagree": 0}, "on_each_pair's_order": {"agree": 0, "disagree": 0, "too_close_to_tell": 1}}, "HSE06 against r²SCAN": {"on_each_member's_sign": {"agree": 2, "disagree": 0}, "on_each_pair's_order": {"agree": 1, "disagree": 0}, "mean_difference": 0.06, "mean_absolute_difference_as_percent_of_the_mean_size": 0.0, "mean_absolute_difference_in_changes_between_members_as_percent_of_their_mean_size": 0.0}, "PBEsol against r²SCAN": {"on_each_member's_sign": {"agree": 2, "disagree": 0}, "on_each_pair's_order": {"agree": 0, "disagree": 0, "too_close_to_tell": 1}, "mean_difference": -0.005, "mean_absolute_difference_as_percent_of_the_mean_size": 0.0, "mean_absolute_difference_in_changes_between_members_as_percent_of_their_mean_size": 50.0}}}, {"quantity": "shift from the substrate's own line, of a surface atom that the species has changed, in eV", "methods_and_checks": ["Plane-wave PAW DFT in VASP 6.6.1, as the difference of total energies with and without a core hole, corrected on a surface for the hole's periodic images. Each functional takes the same structure, which r²SCAN+rVV10 in our DFT code relaxed, mostly from a learned potential's proposal. Each element's binding energies are tied to one measured line, so the functionals' agreement on their size shows little, and it's their changes between members that test them. The runs have a frozen core, and on our test molecules r²SCAN's 2p shifts of Al, Si, P and S were on average 6 to 7% larger than all-electron PySCF's, by up to 0.6 eV, and some metals' were off by as large a share or more. A small shift whose initial- and final-state parts nearly cancel can be off by a larger one. A member with unlike atoms of an element gives the sort that its note names. Unless the quantity names an element, that atom can be of another element from one member to the next, as the one that binds comes first. Outside metals each face has its own zero, its vacuum level, so a change of binding energy between faces includes that of their potentials, and spectra wouldn't show it as it stands. Members can differ in their site and coverage, and their own records have the known errors."], "members": [{"member": "GaMe3", "note": "2p3/2 of surface Si bonded to 3 Si, and to C of the species; its sort is unchecked against measurements", "r²SCAN": 0.18, "HSE06": 0.17, "PBEsol": 0.14}, {"member": "GaEt3", "note": "2p3/2 of surface Si bonded to 3 Si, and to C of the species; its sort is unchecked against measurements", "r²SCAN": 0.02, "HSE06": 0.01, "PBEsol": 0.0}], "agreement": {"margin": 0.1, "all methods": {"on_each_member's_sign": {"agree": 1, "disagree": 0, "too_close_to_tell": 1}, "on_each_pair's_order": {"agree": 1, "disagree": 0}}, "HSE06 against r²SCAN": {"on_each_member's_sign": {"agree": 1, "disagree": 0, "too_close_to_tell": 1}, "on_each_pair's_order": {"agree": 1, "disagree": 0}, "mean_difference": -0.01, "mean_absolute_difference_as_percent_of_the_mean_size": null, "mean_absolute_difference_in_changes_between_members_as_percent_of_their_mean_size": 0.0}, "PBEsol against r²SCAN": {"on_each_member's_sign": {"agree": 1, "disagree": 0, "too_close_to_tell": 1}, "on_each_pair's_order": {"agree": 1, "disagree": 0}, "mean_difference": -0.03, "mean_absolute_difference_as_percent_of_the_mean_size": null, "mean_absolute_difference_in_changes_between_members_as_percent_of_their_mean_size": 12.5}}}]}